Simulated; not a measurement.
{"title": "The residual resistivity of Hf2Si (CuAl2 type) with a long-range order of 0.74", "composition, at.%": {"Hf": 66.7, "Si": 33.3}, "the perfect crystal": "Hf2Si (CuAl2 type), I4/mcm (140)", "series": ["The residual resistivity of Hf2Si (CuAl2 type) as it loses its order", "The residual resistivity of silicides with a long-range order of about 0.75"], "method": "The Kubo–Greenwood formula, summed by our own script on the levels and velocities of plane-wave PAW DFT in VASP 6.6.1, in r²SCAN, PBEsol and LDA, all on structures that PBEsol relaxed at 400 eV on 2×2×2 k-points. Each method has one self-consistent run on each cell, on 8 other inequivalent k-points, at 400 eV, with a Gaussian smearing of 0.1 eV and the PBE PAW datasets Si and Hf_pv. The runs have no spin, and no moments were tried. A periodic cell conducts perfectly by itself, so each one's conductivity, as a mean over directions, was summed with an added scattering rate η of 0.1 to 0.5 eV (a Lorentzian's half width), and fitted to 1/(ρ + aη) + cη. The result is the cells' mean ρ, and the extrapolation is our own. The atoms are at rest, so it leaves out phonons, as well as grain boundaries, surfaces, spin–orbit coupling and localisation beyond the cell.", "structures found by": "Three supercells of different shapes each had 140 Hf and 70 Si sites. In each, 12 random atoms of each element swapped places. The long-range order is 1 less the shares of each element's sites that hold the other, so that 0 is random. Each cell was shaken and relaxed on the learned potential PET-MAD, and PBEsol then relaxed its atoms and its cell. The disorder is frozen in, and wasn't annealed. We didn't calculate whether the crystal would hold so much, or would hold it in this form, so a real film may instead have other defects, clusters or a second phase.", "our tests": "We compared about 680 of our results with about 3 defects for each 100 sites, in PBEsol, with the dilute limit by another method and program, which they needn't match exactly. In hosts with ample carriers, about 530 defects with no spin gave a median of 0.99 times that limit, with four fifths between 0.78 and 1.22 times, and all between 0.3 and 2.5. Another 70 weak scatterers, whose limit is under 5 µΩ·cm, gave 0.8 to 2.3 times, and 34 that were run with spin 0.2 to 1.9. In semimetals and other hosts with few carriers, 46 gave 0.1 to 3.3 times. That leaves out the cases that we call unresolved and ten whose guests lay in another place, and no larger amount was compared. The functionals share these errors, so their spread is no bound on them.", "lab check": "This method narrowly passed its lab check on crystals. r²SCAN (or PBEsol, for three with moments) was off by a factor of 1.32 on average, where our limit for passing is 1.35, against the measured residual resistivities of 21 crystals with 2 to 26% of vacancies or solutes. It gave 0.6 to 1.3 times the measured value, but 3.5 times for one nitride whose perfect crystal is unstable. It put in the right order all ten pairs that differ only in amount, and whose measured values differ by over 20%. None had interstitials or exchanged atoms, and none was of NiAl, TiN, Ru, Mo, Rh or Ir.", "results": {"r²SCAN": {"the residual resistivity, in µΩ·cm": 188, "the same from each cell alone, µΩ·cm": [192, 184, 187], "the same from η of 0.2 to 0.6 eV, µΩ·cm": 188, "the same for the perfect crystal, which should give zero, µΩ·cm": 8.5, "states at the Fermi level, per eV and atom": 0.56, "the perfect crystal's states there": 0.4, "energy over the perfect crystal, eV per atom": 0.309}, "PBEsol": {"the residual resistivity, in µΩ·cm": 181, "the same from each cell alone, µΩ·cm": [185, 176, 181], "the same from η of 0.2 to 0.6 eV, µΩ·cm": 181, "the same for the perfect crystal, which should give zero, µΩ·cm": 8.7, "states at the Fermi level, per eV and atom": 0.62, "the perfect crystal's states there": 0.44, "energy over the perfect crystal, eV per atom": 0.283}, "LDA": {"the residual resistivity, in µΩ·cm": 180, "the same from each cell alone, µΩ·cm": [184, 174, 180], "the same from η of 0.2 to 0.6 eV, µΩ·cm": 180, "the same for the perfect crystal, which should give zero, µΩ·cm": 8.4, "states at the Fermi level, per eV and atom": 0.63, "the perfect crystal's states there": 0.44, "energy over the perfect crystal, eV per atom": 0.278}}, "the methods' range, as % of their mean": 4, "each element's rough share of the states at the Fermi level within the atoms' spheres, in r²SCAN, %": {"Hf": 96, "Si": 4}, "the relaxed cells, in PBEsol": {"density, g/cm³": 11.5, "the perfect crystal's density, g/cm³": 11.7, "swelling over the perfect crystal with as many sites, % by volume (unsure by 0.5 points or more)": 2.2, "the largest principal strain of any cell against the perfect crystal, at equal volumes, % (unsure by up to 2 points)": 1.4, "rms move of the atoms from their sites, Å": 0.29, "shortest and typical distance from an atom of the first element to the nearest of the second, Å": {"Si–Si": [2.35, 2.55], "Si–Hf": [2.52, 2.7], "Hf–Hf": [2.65, 2.9]}}, "the first cell": {"vectors, Å": [[-12.951, -6.466, 5.127], [-6.597, 13.079, -5.25], [-3.3, -9.805, -13.112]], "atoms, Å": [["Si", -7.23, 2.07, -12.56], ["Si", -19.59, -6.47, -9.33], ["Si", -6.54, -0.1, -11.71], ["Si", -15.94, -1.05, -14.2], ["Si", -16.38, -3.1, -9.45], ["Si", -12.97, 0.39, -11.54], ["Si", -16.3, -9.74, -6.7], ["Si", -16.27, -9.78, -4.04], ["Si", -13.09, -6.45, -9.3], ["Si", -13.04, -6.45, -6.67], ["Si", -9.79, -3.23, -11.71], ["Si", -9.83, -3.21, -9.17], ["Si", -9.88, -9.71, -6.75], ["Si", -6.54, -6.55, -9.2], ["Si", -6.61, -6.51, -6.59], ["Si", -15.25, -0.28, -12.08], ["Si", -19.57, 0.33, -9.25], ["Si", -13.02, 0.27, -9.07], ["Si", -13.05, 0.2, -6.53], ["Si", -10.41, 5.38, -11.0], ["Si", -9.78, 3.23, -11.87], ["Si", -9.7, 3.27, -9.06], ["Si", -13.01, -6.48, -4.05], ["Si", -12.96, -6.36, -1.45], ["Si", -9.82, -3.22, -6.58], ["Si", -9.77, -3.25, -4.03], ["Si", -6.58, -0.03, -9.13], ["Si", -6.57, -0.02, -6.51], ["Si", -13.2, 6.67, -6.7], ["Si", -13.42, -8.57, -0.81], ["Si", -3.44, -3.37, -6.64], ["Si", -6.65, 6.44, -9.09], ["Si", -6.48, 6.37, -6.53], ["Si", -11.84, 3.83, -7.47], ["Si", -16.37, 3.43, -6.53], ["Si", -16.36, 3.41, -4.01], ["Si", -11.88, -2.39, -2.63], ["Si", -16.28, -3.14, -1.4], ["Si", -3.29, 3.3, -3.94], ["Si", -13.09, 0.19, -3.94], ["Si", -13.07, 0.17, -1.39], ["Si", -9.7, 3.25, -6.47], ["Si", -9.81, 3.37, -3.98], ["Si", -13.93, -3.98, 1.87], ["Si", -13.0, -6.66, 3.95], ["Si", -9.79, -3.24, -1.4], ["Si", -9.93, -3.15, 1.18], ["Si", -7.19, 2.08, -2.67], ["Si", -6.49, -0.06, -3.93], ["Si", -6.48, -0.01, -1.33], ["Si", -10.01, 10.02, -3.66], ["Si", -16.32, 3.39, -1.33], ["Si", -19.59, -6.46, -11.88], ["Si", -8.56, 6.86, -5.17], ["Si", -13.2, 6.58, -4.13], ["Si", -13.26, 6.51, -1.59], ["Si", -13.02, 0.09, 1.2], ["Si", -16.31, -9.73, -9.28], ["Si", -9.82, 3.33, -1.39], ["Si", -13.11, -6.45, -11.88], ["Si", -6.48, 6.39, -3.91], ["Si", -13.03, -12.87, -9.33], ["Si", -12.92, -12.82, -6.7], ["Si", -9.86, -9.7, -11.89], ["Si", -9.84, -9.72, -9.26], ["Si", -3.23, 3.25, -1.29], ["Si", -6.53, -6.55, -11.8], ["Si", -15.09, -13.64, -8.06], ["Si", -20.16, -1.74, -10.64], ["Si", -10.01, 3.16, -16.93], ["Hf", -18.7, -4.13, -10.63], ["Hf", -17.4, -5.47, -8.04], ["Hf", -15.33, -5.41, -10.6], ["Hf", -17.36, -0.71, -10.43], ["Hf", -13.99, -1.94, -10.33], ["Hf", -11.96, -2.2, -12.89], ["Hf", -16.09, -2.82, -12.11], ["Hf", -12.17, 2.36, -15.57], ["Hf", -14.16, 2.39, -13.1], ["Hf", -10.98, 1.17, -13.08], ["Hf", -9.03, 0.65, -15.78], ["Hf", -13.44, -0.2, -14.14], ["Hf", -15.29, -7.49, -7.97], ["Hf", -17.31, -7.55, -5.33], ["Hf", -14.08, -8.68, -5.37], ["Hf", -12.06, -8.66, -8.01], ["Hf", -12.08, -4.2, -10.52], ["Hf", -14.01, -4.23, -8.01], ["Hf", -10.86, -5.42, -7.92], ["Hf", -8.78, -5.48, -10.48], ["Hf", -8.82, -0.87, -12.97], ["Hf", -10.84, -0.93, -10.4], ["Hf", -7.59, -2.24, -10.44], ["Hf", -18.52, -8.68, -7.99], ["Hf", -8.82, -7.48, -7.98], ["Hf", -10.82, -7.48, -5.42], ["Hf", -7.83, -8.68, -5.4], ["Hf", -12.01, 4.37, -13.04], ["Hf", -15.32, 1.53, -10.26], ["Hf", -5.54, -4.32, -10.51], ["Hf", -7.61, -4.29, -7.9], ["Hf", -4.36, -5.57, -7.91], ["Hf", -15.22, -11.95, -5.44], ["Hf", -11.99, -10.65, -5.39], ["Hf", -14.04, -10.63, -2.68], ["Hf", -17.3, 1.43, -8.04], ["Hf", -19.35, 0.1, -6.61], ["Hf", -15.3, -0.67, -7.87], ["Hf", -17.22, -0.99, -5.11], ["Hf", -14.0, -2.01, -5.26], ["Hf", -12.04, -2.08, -7.81], ["Hf", -16.33, -3.12, -6.85], ["Hf", -16.19, -3.32, -4.05], ["Hf", -12.04, 2.64, -10.27], ["Hf", -14.1, 2.45, -7.78], ["Hf", -10.78, 1.12, -7.79], ["Hf", -8.77, 1.1, -10.43], ["Hf", -8.76, 5.63, -13.19], ["Hf", -7.65, 4.26, -10.47], ["Hf", -18.86, -2.25, -8.2], ["Hf", -12.05, -4.21, -5.29], ["Hf", -13.93, -4.2, -2.71], ["Hf", -10.78, -5.45, -2.76], ["Hf", -8.76, -5.48, -5.3], ["Hf", -8.8, -1.0, -7.82], ["Hf", -10.86, -0.97, -5.19], ["Hf", -7.6, -2.21, -5.25], ["Hf", -5.58, -2.25, -7.88], ["Hf", -18.53, -4.32, -5.29], ["Hf", -7.57, 2.18, -7.79], ["Hf", -4.37, 0.93, -7.76], ["Hf", -15.22, -5.56, -5.39], ["Hf", -5.59, -4.24, -5.32], ["Hf", -7.59, -4.25, -2.74], ["Hf", -10.99, 7.99, -8.07], ["Hf", -8.89, 7.47, -10.45], ["Hf", -12.36, 5.82, -9.22], ["Hf", -15.2, -7.56, -2.66], ["Hf", -4.37, -1.06, -5.27], ["Hf", -11.81, -8.64, -2.86], ["Hf", -2.35, -2.94, -4.32], ["Hf", -18.68, 2.46, -5.14], ["Hf", -7.54, 8.54, -7.65], ["Hf", -17.35, 1.17, -2.68], ["Hf", -15.29, 1.22, -5.26], ["Hf", -8.81, -7.5, -2.69], ["Hf", -10.85, -7.46, -0.05], ["Hf", -14.12, 4.4, -5.36], ["Hf", -15.31, -0.83, -2.67], ["Hf", -4.3, 5.49, -5.2], ["Hf", -14.04, -2.08, -0.18], ["Hf", -12.02, 2.33, -5.2], ["Hf", -14.1, 2.4, -2.67], ["Hf", -10.84, 1.14, -2.66], ["Hf", -8.74, 1.06, -5.14], ["Hf", -8.88, 5.57, -7.77], ["Hf", -10.95, 5.59, -5.45], ["Hf", -7.54, 4.23, -5.22], ["Hf", -5.57, 4.24, -7.79], ["Hf", -12.03, -4.23, -0.14], ["Hf", -10.98, -5.32, 2.68], ["Hf", -8.84, -5.43, -0.12], ["Hf", -13.5, -6.73, 1.29], ["Hf", -8.78, -0.99, -2.67], ["Hf", -10.84, -0.94, -0.16], ["Hf", -7.66, -2.12, -0.07], ["Hf", -5.51, -2.21, -2.61], ["Hf", -5.48, 2.18, -5.15], ["Hf", -4.21, 0.99, -2.64], ["Hf", -15.32, -5.3, -0.23], ["Hf", -2.53, -1.35, -2.1], ["Hf", -4.35, -1.01, 0.05], ["Hf", -7.65, 10.8, -5.04], ["Hf", -18.55, 4.29, -2.57], ["Hf", -9.72, 9.09, -6.02], ["Hf", -15.47, 5.64, -2.74], ["Hf", -20.7, -4.25, -13.03], ["Hf", -14.12, 4.46, -0.05], ["Hf", -12.02, 4.4, -2.76], ["Hf", -5.77, -4.2, -0.08], ["Hf", -7.81, -4.29, 2.33], ["Hf", -11.0, 7.54, -2.9], ["Hf", -12.05, 2.37, -0.07], ["Hf", -17.37, -7.51, -10.58], ["Hf", -14.12, -8.67, -10.61], ["Hf", -8.75, 1.14, -0.15], ["Hf", -8.82, 5.54, -2.67], ["Hf", -14.04, -4.29, -13.32], ["Hf", -10.88, -5.49, -13.12], ["Hf", -5.46, 4.2, -2.61], ["Hf", -5.56, 8.71, -5.19], ["Hf", -7.92, 8.56, -2.89], ["Hf", -7.55, -2.25, -15.78], ["Hf", -15.27, 1.14, -0.08], ["Hf", -9.79, -3.21, -14.38], ["Hf", -12.08, -10.71, -10.65], ["Hf", -14.07, -10.7, -8.0], ["Hf", -10.75, -12.0, -8.0], ["Hf", -8.99, -11.93, -10.6], ["Hf", -8.77, -7.54, -13.18], ["Hf", -10.87, -7.49, -10.61], ["Hf", -7.61, -8.72, -10.57], ["Hf", -5.52, -8.79, -13.11], ["Hf", -15.18, -1.0, 2.52], ["Hf", -7.55, -4.35, -13.04], ["Hf", -17.25, -12.02, -7.97], ["Hf", -12.04, -2.14, 2.54], ["Hf", -4.31, -7.61, -10.48], ["Hf", -18.7, -2.09, -13.27], ["Hf", -8.91, 3.09, -14.45]]}, "run_times": ["relaxations with the learned potential PET-MAD, and not DFT, 4 runs (210 atoms): 16 to 1,609 s each on 4 vCPUs (AMD EPYC, Intel Xeon).", "PBEsol relaxation, in VASP, 6 runs (210 atoms): 1,317 to 9,658 s each on 32 vCPUs (AMD EPYC, Intel Xeon).", "r²SCAN single point with optical matrix elements, in VASP, 6 runs (210 atoms): 4,084 to 13,075 s each on 32 vCPUs (AMD EPYC, Intel Xeon).", "PBEsol single point with optical matrix elements, in VASP, 6 runs (210 atoms): 1,766 to 5,696 s each on 32 vCPUs (AMD EPYC, Intel Xeon).", "LDA single point with optical matrix elements, in VASP, 6 runs (210 atoms): 1,528 to 5,094 s each on 32 vCPUs (AMD EPYC, Intel Xeon)."]}